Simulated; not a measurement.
{"formula": "Ac2BrF5", "space_group": "Immm", "property": "electric field gradients and quadrupole couplings", "method": {"name": "r²SCAN", "program": "dft", "known_error": "In our tests on 74 crystals, 83 quadrupole couplings of various elements lay typically 10% from the measured ones, and within 25% four times in five, though small ones can be far off."}, "notes": ["The gradients are for atoms at rest. Vzz is the tensor's principal value of largest size. A coupling is the size of eQVzz/h, for the isotope's tabulated quadrupole moment Q (Stone, IAEA, INDC(NDS)-0833, 2021). A site's number counts its element's sites in the structure's order.", "We haven't compared a gradient at Ac with measurement, so the known error doesn't cover it.", "The values leave out spin–orbit coupling.", "The remaining notes are on the crystal's structure and ground state.", "The gap of a halide in r²SCAN is typically 25 to 35% too narrow, by our tests."], "structure": {"cell": {"a": 4.242, "b": 7.495, "c": 10.082}, "sites": [["Ac", "4i", 0, 0, 0.2664], ["Br", "2b", 0, 0.5, 0.5], ["F", "2c", 0.5, 0.5, 0], ["F", "8l", 0, 0.3202, 0.1883]], "relaxed_in": "r²SCAN", "starting_structure": "a calculated one from the Alexandria database"}, "values": {"sites": {"Ac": {"Vzz_1e21_V_per_m2": 23.6, "asymmetry": 0.39}, "Br": {"Vzz_1e21_V_per_m2": -10.9, "asymmetry": 0.25, "Vzz_axis": "along b (towards a neighbouring F)", "isotope": "79Br", "quadrupole_coupling_size_MHz": 81.1, "highest_NQR_line_MHz": 41.0}, "F1": {"Vzz_1e21_V_per_m2": 3.5, "asymmetry": 0.2}, "F2": {"Vzz_1e21_V_per_m2": -1.88, "asymmetry": 0.26}}}, "ground_state": {"method": "r²SCAN", "program": "dft", "energy_above_hull_meV_per_atom": 41, "magnetic_order": "none"}, "notes_on_the_results": {"notes": ["By Löwdin's projections, Br's p orbital along the axis of Vzz holds 1.86 electrons, and the two across it 1.77 each on average. These counts move charge from anions to cations, so they compare only between sites with like neighbours, and to about 0.03 electron. In our tests an imbalance of under 0.2 electron followed the gradient poorly."]}, "run_times": {"this_property": ["r²SCAN single point with electric field gradients (8 atoms, 288 k-points): 25 s on 4 vCPUs (Intel Xeon).", "r²SCAN single point (8 atoms, 288 k-points): 25 s on 4 vCPUs (Intel Xeon).", "Together these used 3.3 vCPU-minutes."]}}